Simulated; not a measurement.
{"formula": "TaB2", "space_group": "P6/mmm", "property": "Raman spectrum", "method": {"name": "harmonic modes at Γ, from force constants by perturbation theory in r²SCAN", "program": "The DFT code, with our own scripts for the modes and their symmetries", "known_error": "In our tests on 8 metals, half of 23 measured Raman lines were met within 2.1%, but three were 13 to 15% off."}, "notes": ["The lines' areas aren't calculated.", "The k-points can move a metal's low modes far: in our tests a denser mesh raised one by half in one metal, and made a large imaginary one real in another.", "The values leave out spin–orbit coupling."], "caution": "Some of these results are doubtful; see the notes after them.", "values": {"lines_allowed_by_symmetry": 1, "strongest_line_cm-1": 808, "strongest_line_percent_of_area": null, "strongest_line_efficiency_1e-9_per_cm_per_sr": null, "total_efficiency_1e-9_per_cm_per_sr": null, "lines": [{"frequency_cm-1": 808, "symmetry": "E2g", "kinetic_energy_and_motion": "B 100%; stretches B–B"}], "optical_modes_by_where_symmetry_allows_them": {"Raman": "E2g", "infrared": "A2u + E1u", "neither Raman nor infrared": "B1g"}}, "structure": {"cell": {"a": 3.09, "c": 3.306}, "sites": [["Ta", "1a", 0, 0, 0], ["B", "2d", "1/3", "2/3", 0.5]], "relaxed_in": "r²SCAN", "starting_structure": "a measured one from the Crystallography Open Database"}, "ground_state": {"method": "r²SCAN", "program": "dft", "energy_above_hull_meV_per_atom": 64, "magnetic_order": "none"}, "notes_on_the_results": {"notes": ["In r²SCAN the crystal has no gap, so any laser would be in resonance.", "A separate calculation of its harmonic spectrum, by frozen waves, found no imaginary mode at its own wavevectors."]}, "run_times": {"this_property": ["r²SCAN DFPT Γ-point phonons with their ground state (3 atoms, 8,820 k-points): 26 s on 16 vCPUs (AMD EPYC)."]}}